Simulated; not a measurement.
{"formula": "BaRh12P6", "space_group": "R-3m", "property": "relaxed structure and formation energy", "method": {"name": "r²SCAN", "program": "dft", "known_error": "On compounds other than oxides and halides in our tests, it missed measured formation enthalpies by 0.06 eV per atom and volumes by 1.6% on average. Its competing phases and elements may have used any of our builds. Put on one zero, their energies agreed within 0.13 meV per atom in nine of ten, but about one magnetic run in fifty ended in another state."}, "notes": ["A learned potential took the relaxation's first steps, and DFT finished it. No distortion of lower symmetry was looked for, except any that an order of spins or orbitals brings, so the crystal may be unstable against one.", "The hull is built from a list of measured and predicted phases of these elements, in the same method. Most of those were relaxed by a learned potential and then loosely by DFT, which in a few left the potential's cell as it was.", "In our tests the cohesive energies of 22 transition metals missed by 0.4 eV per atom on average, and a compound carries its elements' errors in proportion.", "The states at the Fermi level are averaged over about 0.1 eV.", "A label such as Rh1 counts that element's sites, in the structure's order.", "The formation energy is relative to bcc Ba, fcc Rh and black P (measured enthalpies usually start from red P or else from white P, which lies higher).", "Our list of phases has no other structure of this formula, so none was compared."], "values": {"formation_energy_eV_per_atom": -0.768, "energy_above_hull_meV_per_atom": 77, "cohesive_energy_eV_per_atom": 5.38, "band_gap_eV": 0.0, "states_at_fermi_level_per_eV_per_atom": 0.54, "unenhanced_sommerfeld_coefficient_mJ_per_K2_per_mol_of_atoms": 1.26, "density_g_per_cm3": 8.82, "volume_Å3_per_atom": 15.44, "magnetic_order": "none", "dimensions_of_bonding": 3, "is_polar": false, "nearest_neighbours_Å": {"Rh–P": 2.29, "Ba–Rh": 3.57}, "neighbours": {"Ba": "18 Rh (6 at 3.57 and 12 at 3.78 Å) and 6 P at 3.77 Å [6 more P at 4.05 Å]", "Rh1": "4 P (2 at 2.31 and 2 at 2.47 Å), 7 Rh (4 at 2.85, 2 at 2.87 and 1 at 2.92 Å) and 2 Ba at 3.78 Å", "Rh2": "3 P (1 at 2.29 and 2 at 2.33 Å), 9 Rh at 2.80 to 3.13 Å and 1 Ba at 3.57 Å", "P": "7 Rh at 2.29 to 2.47 Å and 1 Ba at 3.77 Å"}, "lowest_mixture_of_other_formulas": [{"formula": "Rh2P", "space_group": "Fm-3m", "share_of_atoms": 0.789, "formation_energy_eV_per_atom": -0.844, "structure_is_from": "the Materials Project"}, {"formula": "BaRhP", "space_group": "P2_13", "share_of_atoms": 0.158, "formation_energy_eV_per_atom": -1.132, "structure_is_by_analogy": true}, {"formula": "Rh", "share_of_atoms": 0.053}], "energy_above_that_mixture_meV_per_atom": 77}, "structure": {"cell": {"a": 11.066, "c": 8.3}, "sites": [["Ba", "3a", 0, 0, 0], ["Rh", "18g", 0.368, 0, 0.5], ["Rh", "18h", 0.0943, 0.9057, 0.3712], ["P", "18h", 0.1372, 0.8628, 0.6291]], "relaxed_in": "r²SCAN", "before_relaxation": {"source": "a calculated one from the Alexandria database", "space_group": "R-3m", "cell": {"a": 11.141, "c": 8.357}, "sites": [["Ba", "3a", 0, 0, 0], ["Rh", "18g", 0.368, 0, 0.5], ["Rh", "18h", 0.0932, 0.9068, 0.3696], ["P", "18h", 0.1383, 0.8617, 0.6266]]}}, "notes_on_the_results": {"notes": ["Through its 6 P, Ba shares edges with 12 Rh, and corners with 18 Rh. Through its 4 P, Rh1 shares edges with 2 Ba and 5 Rh, and corners with 14 Rh (Rh–P–Rh 76 to 145°). Through its 3 P, Rh2 shares edges with 4 Rh, and corners with 3 Ba and 10 Rh (Rh–P–Rh 76 to 145°).", "No lower state came from starting with parallel or opposed spins."]}, "run_times": {"relaxation_and_ground_state": ["The learned potential PET-MAD, first guess at the structure, which DFT may not use (19 atoms): 8 s on 4 vCPUs (AMD EPYC).", "r²SCAN single point, 3 runs (19 atoms): from 14 s (5×5×5 k-mesh, light settings) to 25 s (54 k-points, spin-polarised) on 4 vCPUs (Intel Xeon), summing to 58 s.", "r²SCAN single point, 10 runs: from 8 s (19 atoms, 7×7×7 k-mesh) to 41 s (19 atoms, 5×5×5 k-mesh, spin-polarised, light settings) on 16 vCPUs (Intel Xeon), summing to 3.0 min.", "r²SCAN relaxation (19 atoms, 175 k-points, 7 steps): 41 s on 16 vCPUs (Intel Xeon).", "r²SCAN single point with band energies (19 atoms, 180 k-points, bands at 94 k-points): 31 s on 16 vCPUs (Intel Xeon).", "Together these used 71 vCPU-minutes."]}}